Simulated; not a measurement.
{"formula": "YIr3P", "space_group": "I4mm", "property": "relaxed structure and formation energy", "method": {"name": "r²SCAN", "program": "our DFT code", "known_error": "On compounds other than oxides and halides in our tests, it missed measured formation enthalpies by 0.06 eV per atom and volumes by 1.6% on average. Its competing phases and elements may have used any of our builds. Put on one zero, their energies agreed within 0.13 meV per atom in nine of ten, but about one magnetic run in fifty ended in another state."}, "notes": ["A learned potential took the relaxation's first steps, and DFT finished it. No distortion of lower symmetry was looked for, except any that an order of spins or orbitals brings, so the crystal may be unstable against one.", "The values with spin–orbit coupling rest on a further run, with no atom moved. All the others leave it out. In our tests on six compounds, our DFT code and VASP differed by 0.01 eV per atom on average in the coupling's effect on the formation energy.", "The hull is built from a list of measured and predicted phases of these elements, in the same method. Most of those were relaxed by a learned potential and then loosely by DFT, which in a few left the potential's cell as it was.", "In our tests the cohesive energies of 22 transition metals missed by 0.4 eV per atom on average, and a compound carries its elements' errors in proportion.", "The states at the Fermi level are averaged over about 0.1 eV.", "A label such as Ir1 counts that element's sites, in the structure's order.", "The formation energy is relative to hcp Y (ferromagnetic in r²SCAN, unlike the real metal; the moments lower that metal by about 40 meV per Y atom), fcc Ir and black P (measured enthalpies usually start from red P or else from white P, which lies higher).", "Our list of phases has no other structure of this formula, so none was compared."], "structure": {"cell": {"a": 3.961, "c": 10.559}, "sites": [["Y", "2a", 0, 0, 0], ["Ir", "2a", 0, 0, 0.4148], ["Ir", "4b", 0, 0.5, 0.2415], ["P", "2a", 0, 0, 0.6245]], "relaxed_in": "r²SCAN", "before_relaxation": {"source": "a calculated one from the Alexandria database", "space_group": "I4mm", "cell": {"a": 3.993, "c": 10.616}, "sites": [["Y", "2a", 0, 0, 0], ["Ir", "2a", 0, 0, 0.4148], ["Ir", "4b", 0, 0.5, 0.2423], ["P", "2a", 0, 0, 0.625]]}}, "values": {"formation_energy_eV_per_atom": -0.882, "energy_above_hull_meV_per_atom": 0, "cohesive_energy_eV_per_atom": 6.66, "band_gap_eV": 0.0, "states_at_fermi_level_per_eV_per_atom": 0.51, "unenhanced_sommerfeld_coefficient_mJ_per_K2_per_mol_of_atoms": 1.19, "density_g_per_cm3": 13.96, "volume_Å3_per_atom": 16.57, "magnetic_order": "none", "formation_energy_with_spin_orbit_eV_per_atom": -0.868, "band_gap_with_spin_orbit_eV": 0.0, "states_at_fermi_level_with_spin_orbit_per_eV_per_atom": 0.54, "dimensions_of_bonding": 3, "is_polar": true, "nearest_neighbours_Å": {"Ir–P": 2.21, "Y–Ir": 2.94}, "neighbours": {"Y": "12 Ir (4 at 2.94, 4 at 3.23 and 4 at 3.37 Å) and 4 P at 3.09 Å", "Ir1": "1 P at 2.21 Å, 4 Ir at 2.70 Å and 4 Y at 2.94 Å", "Ir2": "2 P at 2.33 Å (116° apart), 6 Ir (2 at 2.70 and 4 at 2.80 Å) and 4 Y (2 at 3.23 and 2 at 3.37 Å)", "P": "5 Ir (1 at 2.21 and 4 at 2.33 Å) and 4 Y at 3.09 Å"}, "shortest_distances_of_other_pairs_Å": {"Y–Y": 3.96}, "lowest_mixture_of_other_formulas": [{"formula": "YIr2P", "space_group": "I4_1/amd", "share_of_atoms": 0.8, "formation_energy_eV_per_atom": -1.098, "structure_is_by_analogy": true}, {"formula": "Ir", "share_of_atoms": 0.2}], "energy_above_that_mixture_meV_per_atom": -4}, "notes_on_the_results": {"notes": ["Through its 4 P, Y shares edges with 4 Y, and corners with 4 Y (Y–P–Y 130°). That count leaves out Ir.", "The relaxed crystal is itself among the listed phases, one from Alexandria.", "No lower state came from starting with parallel spins."]}, "run_times": {"relaxation_and_ground_state": ["The learned potential PET-MAD, first guess at the structure, which DFT may not use (5 atoms): 11 s on 4 vCPUs (Intel Xeon).", "Our DFT code, r²SCAN single point, 5 runs (5 atoms): from 8 s (400 k-points, light settings) to 25 s (128 k-points, spin-polarised) on 4 vCPUs (AMD EPYC), summing to 72 s.", "Our DFT code, r²SCAN relaxation (5 atoms, 512 k-points, 5 steps): 17 s on 4 vCPUs (AMD EPYC).", "Our DFT code, r²SCAN single point with band energies (5 atoms, 512 k-points, bands at 284 k-points): 21 s on 4 vCPUs (AMD EPYC).", "Our DFT code, r²SCAN single point with density of states (5 atoms, 243 k-points, 1,944-point k-mesh for the density of states): 12 s on 4 vCPUs (AMD EPYC).", "Our DFT code, r²SCAN+SOC single point with density of states (5 atoms, 243 k-points, 1,944-point k-mesh for the density of states): 19 s on 16 vCPUs (AMD EPYC).", "Together these used 14 vCPU-minutes."]}}